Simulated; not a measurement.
{"formula": "C12H14Cu3N16O6", "space_group": "P-1", "property": "effective masses", "method": {"name": "r²SCAN+rVV10 without spin–orbit coupling or phonons, as the bare bands' conductivity masses, averaged over each edge's carriers at 300 K", "program": "The DFT code and BoltzTraP2 26.3.1", "known_error": "We have no test on magnets or on bands as narrow as its electrons' and holes', whose masses depend strongly on the functional, and whose real carriers often hop as small polarons."}, "notes": ["A carrier's mass is the harmonic mean over directions.", "The distance to the next band is the least at one k-point, among the states within 0.1 eV of the edge.", "A density-of-states mass is that of one band with both spins which would hold as many carriers.", "The moments are held in their order, which a real crystal may have lost at 300 K. Another order, even of nearly the same energy, can halve or double a heavy mass.", "Values are capped at 50 mₑ. A heavier mass is only rough, and the interpolation's noise can make it far too light.", "Coordinates of k are in the reciprocal axes of the conventional cell.", "The remaining notes are on the crystal's structure and ground state.", "r²SCAN makes azides too stable beside N₂. So an azide can seem stable though the real one would release energy by giving off N₂.", "Without a U, the gap in r²SCAN+rVV10 of a compound with moments on an open d shell can be several times too narrow.", "r²SCAN+rVV10 can choose the wrong magnetic order, or give one to a crystal that really has none."], "caution": "Some of these results are doubtful; see the notes after them.", "structure": {"cell": {"a": 6.019, "b": 9.896, "c": 10.585, "alpha": 111.99, "beta": 101.89, "gamma": 105.39}, "sites": [["Cu", "1a", 0, 0, 0], ["Cu", "2i", 0.2574, 0.5146, 0.502], ["C", "2i", 0.0459, 0.9436, 0.736], ["C", "2i", 0.1171, 0.9652, 0.2473], ["C", "2i", 0.2051, 0.9162, 0.3467], ["C", "2i", 0.3193, 0.8499, 0.1042], ["C", "2i", 0.4027, 0.7968, 0.2033], ["C", "2i", 0.4516, 0.3042, 0.8241], ["O", "2i", 0.0906, 0.8968, 0.6217], ["O", "2i", 0.1307, 0.9226, 0.8454], ["O", "2i", 0.4104, 0.7627, 0.5616], ["N", "2i", 0.0654, 0.5442, 0.6385], ["N", "2i", 0.0846, 0.521, 0.7438], ["N", "2i", 0.103, 0.5035, 0.846], ["N", "2i", 0.1751, 0.9309, 0.1268], ["N", "2i", 0.3155, 0.2726, 0.1218], ["N", "2i", 0.345, 0.8317, 0.324], ["N", "2i", 0.3725, 0.3661, 0.2396], ["N", "2i", 0.4419, 0.4693, 0.3616], ["H", "2i", 0.1599, 0.9446, 0.4451], ["H", "2i", 0.2974, 0.811, 0.597], ["H", "2i", 0.3233, 0.2807, 0.7221], ["H", "2i", 0.367, 0.8265, 0.007], ["H", "2i", 0.3549, 0.2891, 0.8972], ["H", "2i", 0.4113, 0.7782, 0.4751], ["H", "2i", 0.4236, 0.5723, 0.1231]], "relaxed_in": "r²SCAN+rVV10", "starting_structure": "a measured one from the Crystallography Open Database"}, "values": {"electron_mass_mₑ": 7.6, "electron_masses_by_direction_mₑ": {"at 7° from a": 3.3, "at 7° from [111]": 12, "at 12° from [01−1]": "over 50"}, "electron_mass_within_layers_mₑ": 5.2, "electron_density_of_states_mass_mₑ": 4.1, "effective_density_of_conduction_states_at_300_K_per_cm3": 2.1e+20, "conduction_bottom_at": "zone-boundary point k = (0.5, 0, 0)", "distance_to_the_next_conduction_band_of_its_spin_eV": 0.04, "distance_to_the_conduction_bottom_of_the_other_spin_eV": 1.2, "hole_mass_mₑ": 3.5, "hole_masses_by_direction_mₑ": {"at 4° from a": 1.4, "at 3° from [111]": 6.5, "at 6° from [01−1]": "over 50"}, "hole_mass_within_layers_mₑ": 2.3, "hole_density_of_states_mass_mₑ": 3.2, "effective_density_of_valence_states_at_300_K_per_cm3": 1.4e+20, "valence_top_at": "zone-boundary point k = (0, 0.5, −0.5)", "distance_to_the_next_valence_band_of_its_spin_eV": 0.19, "distance_to_the_valence_top_of_the_other_spin_eV": 0.18}, "ground_state": {"method": "r²SCAN+rVV10", "program": "dft", "energy_above_hull_meV_per_atom": 316, "magnetic_order": "ferromagnetic", "kind_of_order_is_decided_in_this_method": false}, "notes_on_the_results": {"notes": ["Electrons, whose edge lies at the zone-boundary point k = (0.5, 0, 0): 3.27 mₑ at 7° from a, 12.3 at 7° from [111] and 100 at 12° from [01−1], with a harmonic mean of 7.57. Within the layers the mass runs from 3.27 mₑ at 7° from a to 12.5 along [111], with a harmonic mean of 5.19. Their density-of-states mass, that of one band with both spins which would hold as many carriers as all their valleys do, is 4.14 mₑ. At the edge's own wavevector, the next band of its spin lies 0.12 eV higher. Among the states within 0.1 eV of the edge, that vertical distance falls to about 0.04 eV. The other spin's edge lies about 1.20 eV higher.", "Holes, whose edge lies at the zone-boundary point k = (0, 0.5, −0.5): 1.41 mₑ at 4° from a, 6.52 at 3° from [111] and 460 at 6° from [01−1], with a harmonic mean of 3.47. Within the layers the mass runs from 1.41 mₑ at 4° from a to 6.52 at 3° from [111], with a harmonic mean of 2.32. Their density-of-states mass, that of one band with both spins which would hold as many carriers as all their valleys do, is 3.19 mₑ. At the edge's own wavevector, the next band of its spin lies 0.37 eV lower. Among the states within 0.1 eV of the edge, that vertical distance falls to about 0.19 eV. The other spin's edge lies about 0.18 eV lower.", "The gap of these bands, 0.89 eV, is well under HSE06's, 2.52, but HSE06 can overstate the gaps of such compounds, so either may be the nearer.", "The remaining notes are on the crystal's structure and ground state.", "Its volume ends 6% smaller than in the measured structure from which it began. The calculation leaves out thermal and zero-point expansion.", "The magnetic order is undecided, since the lowest states are too close to rank with confidence."]}, "run_times": {"this_property": ["r²SCAN+rVV10 single point with band energies, 5 runs (51 atoms, 96 k-points, spin-polarised): from 84 s (bands at 43 k-points) to 2.8 min (bands at 320 k-points) on 16 vCPUs (AMD EPYC), summing to 10 min.", "BoltzTraP2, band interpolation and Boltzmann transport (51 atoms, 8 bands, 358 irreducible k-points): 5 s on 4 vCPUs (AMD EPYC).", "Together these used 2.7 vCPU-hours."]}}